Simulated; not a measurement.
{"formula": "Ta3Co4B7", "space_group": "Cmcm", "property": "electric field gradients and quadrupole couplings", "method": {"name": "r²SCAN", "program": "dft", "known_error": "In our tests on 74 crystals, none a known magnet or with a U, 83 quadrupole couplings lay typically 10% from the measured ones, but small ones can be far off, and in four salts with nearly degenerate d orbitals Fe's Mössbauer splittings were mostly 1.6 to 3 times too large."}, "notes": ["The gradients are for atoms at rest. Vzz is the tensor's principal value of largest size. A coupling is the size of eQVzz/h, for the isotope's tabulated quadrupole moment Q (Stone, IAEA, INDC(NDS)-0833, 2021). A site's number counts its element's sites in the structure's order.", "Spin–orbit coupling is left out, which can move the gradients at and beside Ta. In our tests it moved some heavy elements' by next to nothing, and Bi's in Bi₂Se₃ by over half.", "The gradients are those of the magnetic state, whose order, uneven filling of the orbitals or slight distortion can give a site a gradient or an asymmetry that the structure's symmetry forbids. Where it makes a site's atoms differ, the largest is given. An NQR line leaves out the hyperfine field of that order, which would split it.", "The remaining notes are on the crystal's structure and ground state.", "r²SCAN puts the magnetic metals Cr, Fe and Co too low in energy beside many of their compounds, so one that has been made can seem unstable, most of all where that element is among its competing phases."], "caution": "Some of these results are doubtful; see the notes after them.", "structure": {"cell": {"a": 3.173, "b": 18.241, "c": 8.818}, "sites": [["Ta", "4c", 0, 0.1988, 0.25], ["Ta", "8f", 0, 0.0812, 0.5553], ["Co", "4c", 0, 0.042, 0.25], ["Co", "4c", 0, 0.3439, 0.25], ["Co", "8f", 0, 0.3013, 0.507], ["B", "4c", 0, 0.4546, 0.25], ["B", "8f", 0, 0.2103, 0.6448], ["B", "8f", 0, 0.39, 0.6475], ["B", "8f", 0, 0.4846, 0.593]], "relaxed_in": "r²SCAN", "starting_structure": "a calculated one from the Open Quantum Materials Database"}, "values": {"sites": {"Ta1": {"Vzz_1e21_V_per_m2": -4.85, "asymmetry": 0.06, "isotope": "181Ta", "quadrupole_coupling_size_MHz": 372, "highest_NQR_line_MHz": 79.6}, "Ta2": {"Vzz_1e21_V_per_m2": 10.4, "asymmetry": 0.97, "isotope": "181Ta", "quadrupole_coupling_size_MHz": 799, "highest_NQR_line_MHz": 154}, "Co1": {"Vzz_1e21_V_per_m2": 2.93, "asymmetry": 0.41, "isotope": "59Co", "quadrupole_coupling_size_MHz": 29.7, "highest_NQR_line_MHz": 6.26}, "Co2": {"Vzz_1e21_V_per_m2": 1.62, "asymmetry": 0.57, "isotope": "59Co", "quadrupole_coupling_size_MHz": 16.5, "highest_NQR_line_MHz": 3.41}, "Co3": {"Vzz_1e21_V_per_m2": -2.12, "asymmetry": 0.0, "isotope": "59Co", "quadrupole_coupling_size_MHz": 21.5, "highest_NQR_line_MHz": 4.61}, "B1": {"Vzz_1e21_V_per_m2": 0.38, "asymmetry": 0.11, "Vzz_axis": "along a", "isotope": "11B", "quadrupole_coupling_size_MHz": 0.376, "highest_NQR_line_MHz": 0.189}, "B2": {"Vzz_1e21_V_per_m2": 0.45, "asymmetry": 0.18, "Vzz_axis": "at 37° to its shortest bond (to B)", "isotope": "11B", "quadrupole_coupling_size_MHz": 0.445, "highest_NQR_line_MHz": 0.224}, "B3": {"Vzz_1e21_V_per_m2": 0.4, "asymmetry": 0.27, "Vzz_axis": "along a", "isotope": "11B", "quadrupole_coupling_size_MHz": 0.396, "highest_NQR_line_MHz": 0.2}, "B4": {"Vzz_1e21_V_per_m2": -0.21, "asymmetry": 0.4, "Vzz_axis": "at 77° to its shortest bond (to B)", "isotope": "11B", "quadrupole_coupling_size_MHz": 0.21, "highest_NQR_line_MHz": 0.108}}}, "ground_state": {"method": "r²SCAN", "program": "dft", "energy_above_hull_meV_per_atom": 7, "magnetic_order": "ferromagnetic", "kind_of_order_is_decided_in_this_method": false}, "notes_on_the_results": {"notes": ["By Löwdin's projections, B1's p orbital along the axis of Vzz holds 0.92 electrons, and the two across it 0.91 each on average; B2's p orbital along the axis of Vzz holds 0.89 electrons, and the two across it 0.96 each on average; B3's p orbital along the axis of Vzz holds 0.92 electrons, and the two across it 0.91 each on average. These counts move charge from anions to cations, so they compare only between sites with like neighbours, and to about 0.03 electron. In our tests an imbalance of under 0.2 electron followed the gradient poorly.", "At Ta1, Ta2, Co1, Co2 and Co3, a coarser mesh of k-points may change the gradient by up to a quarter, or by 0.04 × 10²¹ V/m² where it is small.", "Where the asymmetry is near 1, Vzz's sign and axis say little.", "The remaining notes are on the crystal's structure and ground state.", "The magnetic order is undecided, since the lowest states are too close to rank with confidence. DFT often gives a metal weak moments that the real one lacks, so this one's may not be real."]}, "run_times": {"this_property": ["r²SCAN single point with electric field gradients, 2 runs (28 atoms, spin-polarised): 69 s (240 k-points) and 3.4 min (540 k-points) on 16 vCPUs.", "r²SCAN single point (28 atoms, 400 k-points, spin-polarised): 2.8 min on 16 vCPUs (Intel Xeon).", "Together these used 2.0 vCPU-hours."]}}